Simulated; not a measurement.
{"material": "amorphous Tm₀.₇B₀.₃O₁.₅ on 4H-SiC", "family": "amorphous insulators on GaN and silicon carbide", "design": {"channel": "4H-SiC", "host": "Tm", "guest": "B", "share": 0.3, "nitrogen": 0}, "what": "one cell of amorphous Tm₀.₇B₀.₃O₁.₅", "formula": "Tm28B12O60", "method": "Quenched from the melt with the learned potential PET-MAD, which also gave the vibrations, and relaxed with its cell in r²SCAN (our DFT code). The gap with vibrations is from one snapshot, so its difference from the gap at rest is noisy. A gap is at Γ. It passes over one filled level for every 20 anions, and up to as many empty ones that are spread over fewer than ten atoms. The optical permittivity is from r²SCAN in VASP.", "check_against_measurements": {"summary": "Barriers for holes were compared with 18 photoemission values from three groups, mostly of simple oxides on GaN. A change of insulator within one group's values was 0.63 eV off, against 1.03 eV for predicting no change, but among the metal oxides alone it was hardly better than predicting no change. Barriers for electrons failed the same check (1.6 eV off, no better than no change), and oxynitrides, the interface's own dipole and the other properties are unchecked.", "properties": {"barrier for holes": {"bar": "missed, with an error in a change of 0.63 eV, where 0.5 was allowed and predicting no change gives 1.03", "least_change_taken_as_resolved": "0.65 eV"}}, "failed": {"barrier for electrons": "an error in a change of 1.63 eV, against a bar of 0.50 and 1.60 for predicting no change"}}, "known_limit": "Against 12 measured cases on GaN and SiC, ten of this method's conduction edges were within about 0.8 eV, as often high as low. MgO's was about 3 eV too low, and that of an oxide of Al and Ti 1.5 eV too high. So a change in the barrier for electrons between insulators was no better than predicting none. Where our DFT code holds a lanthanide's 4f shell in the core, it uses pslibrary's PAW files with an added f projector. That projector was set by agreement with VASP, so a repeat in VASP isn't wholly independent.", "caveats": ["The learned potential treated Tm as Lu. DFT has Tm with its 4f shell in the core, so the edges leave out any 4f levels.", "By our own rule, a cell is partly crystallised if its cations' strongest Bragg peak is over half a perfect crystal's. Glassy ones have 0.15 to 0.4 of it, and some lie between.", "The hybrid's gaps of these glasses can miss those of real films by about 2 eV either way. Silica's is 9.9 eV against a measured 8.9 (Afanas'ev and Stesmans, 2000), and MgO's barriers on GaN are 2.3 eV for holes and 0.1 for electrons, against a measured 1.2 and 2.8 (Supardan and colleagues, 2019)."], "quench_ps": 14.4, "partly_crystallised": false, "density_g_cm3": 7.44, "optical_permittivity_zz": 3.306, "gap_ev": {"r2scan": 4.361, "hse06": 5.425, "dielectric_dependent_pbe0": 6.652, "dielectric_dependent_pbe0_with_vibrations": 6.514}, "cations": {"B": {"anions_around": 3.25, "median_bond_angstrom": 1.383}, "Tm": {"anions_around": 6.464, "median_bond_angstrom": 2.259}}, "largest_force_left_ev_angstrom": 0.009, "structure_from_learned_potential": {"lattice_angstrom": [[10.901, 0.0, 0.0], [0.0, 10.901, 0.0], [0.0, 0.0, 10.901]], "sites_fractional": [["B", 0.2401, 0.324, 0.7731], ["O", 0.1615, 0.4231, 0.7653], ["O", 0.9595, 0.283, 0.8451], ["Tm", 0.0394, 0.3182, 0.6374], ["B", 0.7422, 0.385, 0.6235], ["Tm", 0.4776, 0.933, 0.8351], ["Tm", 0.3273, 0.2623, 0.4128], ["Tm", 0.0617, 0.7734, 0.5142], ["O", 0.0593, 0.6167, 0.9164], ["O", 0.6477, 0.2891, 0.3456], ["O", 0.479, 0.108, 0.5284], ["Tm", 0.0225, 0.7476, 0.0683], ["O", 0.9951, 0.6169, 0.6198], ["Tm", 0.7705, 0.0385, 0.0837], ["O", 0.9418, 0.1356, 0.0853], ["Tm", 0.764, 0.3176, 0.8994], ["Tm", 0.8211, 0.3301, 0.2458], ["O", 0.7316, 0.6865, 0.6708], ["B", 0.884, 0.1365, 0.4535], ["Tm", 0.2027, 0.7271, 0.8377], ["O", 0.3849, 0.2805, 0.0362], ["O", 0.8729, 0.6389, 0.1533], ["Tm", 0.9068, 0.6626, 0.788], ["O", 0.6672, 0.6636, 0.4087], ["Tm", 0.7117, 0.5824, 0.0443], ["B", 0.6731, 0.7217, 0.7801], ["O", 0.3405, 0.6097, 0.772], ["O", 0.9437, 0.4278, 0.1255], ["Tm", 0.5469, 0.3216, 0.1539], ["B", 0.9549, 0.5383, 0.2077], ["B", 0.0286, 0.8897, 0.7501], ["O", 0.7136, 0.2343, 0.0879], ["Tm", 0.0351, 0.4317, 0.9542], ["O", 0.7769, 0.079, 0.4881], ["B", 0.4757, 0.9806, 0.5424], ["B", 0.6953, 0.0316, 0.8499], ["O", 0.3562, 0.7044, 0.3067], ["Tm", 0.2991, 0.4981, 0.6081], ["O", 0.4538, 0.1599, 0.2569], ["O", 0.865, 0.3956, 0.6049], ["Tm", 0.0466, 0.1277, 0.9253], ["O", 0.9132, 0.8924, 0.153], ["O", 0.2238, 0.6535, 0.4767], ["O", 0.6722, 0.4631, 0.5569], ["O", 0.1872, 0.3624, 0.5149], ["Tm", 0.7744, 0.7871, 0.2715], ["Tm", 0.8513, 0.0374, 0.6682], ["O", 0.4137, 0.1045, 0.781], ["O", 0.1723, 0.2453, 0.0335], ["O", 0.6419, 0.7432, 0.1313], ["O", 0.1649, 0.9911, 0.0589], ["O", 0.8445, 0.4947, 0.8988], ["Tm", 0.6122, 0.0947, 0.3676], ["O", 0.4388, 0.3648, 0.5357], ["O", 0.2784, 0.9099, 0.8766], ["Tm", 0.2742, 0.5551, 0.1909], ["B", 0.1835, 0.0479, 0.4077], ["O", 0.3832, 0.9348, 0.0645], ["O", 0.4116, 0.9144, 0.6277], ["O", 0.4193, 0.6155, 0.0689], ["O", 0.0805, 0.5914, 0.196], ["O", 0.4326, 0.6194, 0.4951], ["O", 0.5968, 0.4295, 0.9555], ["O", 0.236, 0.0937, 0.5097], ["O", 0.9646, 0.1561, 0.549], ["O", 0.3858, 0.4172, 0.2823], ["Tm", 0.5708, 0.7458, 0.5594], ["O", 0.8068, 0.0886, 0.868], ["B", 0.2679, 0.3239, 0.028], ["B", 0.3354, 0.6663, 0.4251], ["O", 0.9101, 0.4959, 0.3275], ["Tm", 0.8415, 0.5826, 0.4932], ["O", 0.1448, 0.8442, 0.6863], ["Tm", 0.4638, 0.7785, 0.1568], ["O", 0.3634, 0.3526, 0.7727], ["O", 0.6925, 0.3018, 0.7093], ["O", 0.6614, 0.4726, 0.2063], ["Tm", 0.0276, 0.0344, 0.2222], ["O", 0.6892, 0.9715, 0.2435], ["O", 0.5488, 0.9162, 0.4621], ["Tm", 0.504, 0.2388, 0.6772], ["O", 0.6272, 0.9973, 0.9492], ["O", 0.1098, 0.9481, 0.3975], ["O", 0.2456, 0.4471, 0.0162], ["O", 0.0414, 0.0226, 0.7591], ["Tm", 0.5653, 0.4765, 0.3933], ["O", 0.0114, 0.8296, 0.8679], ["O", 0.188, 0.2109, 0.7644], ["B", 0.2569, 0.901, 0.0118], ["O", 0.5542, 0.7585, 0.7677], ["O", 0.2216, 0.7765, 0.042], ["Tm", 0.4188, 0.4991, 0.9116], ["O", 0.9264, 0.8606, 0.6674], ["O", 0.203, 0.1186, 0.2978], ["O", 0.7362, 0.72, 0.8868], ["Tm", 0.3183, 0.1104, 0.13], ["O", 0.6568, 0.0092, 0.7332], ["O", 0.9093, 0.1647, 0.3338], ["Tm", 0.2457, 0.0278, 0.6981], ["O", 0.9045, 0.7528, 0.4122]]}, "structure_after_r2scan": {"lattice_angstrom": [[10.983, 0.244, 0.396], [0.244, 10.953, 0.235], [0.396, 0.235, 10.822]], "sites_fractional": [["B", 0.2416, 0.3175, 0.7682], ["O", 0.1625, 0.4196, 0.7606], ["O", 0.9689, 0.2835, 0.8476], ["Tm", 0.0361, 0.3231, 0.6407], ["B", 0.7324, 0.3833, 0.6359], ["Tm", 0.4777, 0.9395, 0.847], ["Tm", 0.3293, 0.2608, 0.4105], ["Tm", 0.0528, 0.7748, 0.5147], ["O", 0.0676, 0.618, 0.9113], ["O", 0.6419, 0.2848, 0.3434], ["O", 0.4738, 0.0972, 0.5288], ["Tm", 0.0211, 0.7443, 0.0707], ["O", 0.992, 0.6122, 0.6183], ["Tm", 0.7787, 0.042, 0.0762], ["O", 0.9475, 0.1341, 0.0794], ["Tm", 0.7722, 0.324, 0.8943], ["Tm", 0.8211, 0.3285, 0.2415], ["O", 0.727, 0.6793, 0.6757], ["B", 0.8803, 0.147, 0.4561], ["Tm", 0.2146, 0.7274, 0.8369], ["O", 0.3934, 0.2883, 0.0349], ["O", 0.8695, 0.6383, 0.1561], ["Tm", 0.913, 0.6685, 0.7914], ["O", 0.6661, 0.6592, 0.4182], ["Tm", 0.7157, 0.5857, 0.0479], ["B", 0.6721, 0.7232, 0.7861], ["O", 0.3515, 0.604, 0.7579], ["O", 0.9529, 0.4292, 0.1301], ["Tm", 0.5486, 0.3253, 0.1528], ["B", 0.9522, 0.5347, 0.2128], ["B", 0.0317, 0.8913, 0.7529], ["O", 0.7232, 0.2397, 0.086], ["Tm", 0.0409, 0.4317, 0.9507], ["O", 0.7747, 0.0888, 0.4947], ["B", 0.4833, 0.9703, 0.5469], ["B", 0.6828, 0.0512, 0.8557], ["O", 0.3479, 0.6994, 0.2966], ["Tm", 0.2943, 0.4947, 0.6031], ["O", 0.456, 0.1561, 0.2526], ["O", 0.8536, 0.4033, 0.6371], ["Tm", 0.066, 0.1255, 0.9207], ["O", 0.9176, 0.893, 0.1548], ["O", 0.2195, 0.6542, 0.4786], ["O", 0.6689, 0.4519, 0.5538], ["O", 0.1878, 0.3662, 0.5111], ["Tm", 0.7669, 0.7856, 0.2779], ["Tm", 0.8511, 0.0423, 0.6729], ["O", 0.4022, 0.0993, 0.7778], ["O", 0.1873, 0.2456, 0.0152], ["O", 0.6376, 0.7437, 0.1413], ["O", 0.1709, 0.996, 0.0623], ["O", 0.8542, 0.5009, 0.9047], ["Tm", 0.6155, 0.0929, 0.3685], ["O", 0.4354, 0.3569, 0.5309], ["O", 0.2733, 0.9105, 0.8728], ["Tm", 0.2693, 0.552, 0.1881], ["B", 0.1805, 0.049, 0.4004], ["O", 0.3836, 0.9317, 0.0493], ["O", 0.4148, 0.9027, 0.6329], ["O", 0.42, 0.6089, 0.0554], ["O", 0.0755, 0.5873, 0.2025], ["O", 0.4283, 0.6176, 0.4847], ["O", 0.6067, 0.4367, 0.9587], ["O", 0.2337, 0.0888, 0.4987], ["O", 0.9528, 0.1737, 0.5496], ["O", 0.3868, 0.4173, 0.2788], ["Tm", 0.5559, 0.7311, 0.5738], ["O", 0.7957, 0.1006, 0.8649], ["B", 0.2751, 0.3278, 0.0204], ["B", 0.3307, 0.664, 0.419], ["O", 0.8981, 0.4892, 0.333], ["Tm", 0.8367, 0.5817, 0.5021], ["O", 0.1467, 0.8398, 0.6847], ["Tm", 0.456, 0.7678, 0.1406], ["O", 0.3623, 0.3434, 0.7756], ["O", 0.677, 0.3011, 0.722], ["O", 0.6597, 0.4715, 0.2057], ["Tm", 0.0276, 0.03, 0.2216], ["O", 0.6974, 0.9753, 0.2428], ["O", 0.5688, 0.9078, 0.473], ["Tm", 0.5043, 0.2267, 0.6728], ["O", 0.6143, 0.0189, 0.9603], ["O", 0.1074, 0.9511, 0.3998], ["O", 0.2464, 0.4507, 0.0138], ["O", 0.0417, 0.0243, 0.7542], ["Tm", 0.5676, 0.475, 0.3933], ["O", 0.0112, 0.8348, 0.8752], ["O", 0.1909, 0.2086, 0.7488], ["B", 0.2547, 0.9015, 0.0096], ["O", 0.5515, 0.7598, 0.7844], ["O", 0.2214, 0.7771, 0.0462], ["Tm", 0.4297, 0.4912, 0.9027], ["O", 0.9304, 0.8624, 0.6748], ["O", 0.2004, 0.1182, 0.2873], ["O", 0.737, 0.7297, 0.8871], ["Tm", 0.3281, 0.1104, 0.1239], ["O", 0.6488, 0.0287, 0.7399], ["O", 0.912, 0.1682, 0.333], ["Tm", 0.2483, 0.0215, 0.6884], ["O", 0.9007, 0.7525, 0.4148]]}, "run_times": ["r²SCAN and HSE06 on the channel's crystal in our DFT code (8 atoms): 8 s on 16 vCPUs (Intel Xeon).", "melt, quench and vibrations of the glass with PET-MAD, 6 runs (100 atoms): 1,548 to 2,704 s each on 4 vCPUs (AMD EPYC).", "r²SCAN relaxation of the glass in our DFT code, 6 runs (100 atoms): 203 to 672 s each on 16 vCPUs (Intel Xeon).", "levels of the glass in our DFT code, once with HSE06 and twice with dielectric-dependent PBE0, 6 runs (100 atoms): 227 to 476 s each on 16 vCPUs (Intel Xeon).", "melt and quench of the insulator on the channel with PET-MAD, 10 runs (280 atoms): 1,419 to 1,628 s each on 16 vCPUs (AMD EPYC).", "r²SCAN relaxation of the stack in our DFT code, 10 runs (376 atoms): 311 to 548 s each on 16 vCPUs (Intel Xeon)."]}